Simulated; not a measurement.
{"formula": "TiRh", "space_group": "Pm-3m", "property": "surface energy and work function", "of": {"face": "(1 1 1)", "termination": "half a plane of Rh, with Ti at 0.89 Å beneath it as cut"}, "method": {"name": "r²SCAN on a slab", "program": "dft", "known_error": "In our r²SCAN tests, work functions were 0.2 eV too low on average and up to 0.7 (37 faces of 16 crystals), and five elements' mean surface energies within 21% of measurement; compounds' are untested."}, "notes": ["The surface stress is rough: in our test on one face of a metal, it went from 0.8 to 1.9 N/m with the mesh and the thickness.", "The cut leaves half of one plane on each side, and a face that ends in a whole plane can have very different values.", "The cut breaks 36.3 Ti–Rh (2.68 Å), 18.1 Rh–Rh (3.09 Å) and 18.1 Ti–Ti (3.09 Å) bonds per nm², for the two new faces together.", "The slab is bare and stoichiometric. A learned potential (PET-OMat) chose its cut and starting positions, from which r²SCAN relaxed it, with its middle held. A reconstruction may have been missed, and no other thickness was tried.", "The remaining notes are on the crystal's structure and ground state.", "A real form can lie above another if it is made at high pressure or temperature. DFT can also misrank two forms, as r²SCAN puts rutile above anatase, and hcp Co above bcc."], "values": {"surface_energy_J_per_m2": 1.97, "work_function_eV": 3.84, "tensile_surface_stress_averaged_over_directions_N_per_m": 1.8, "outer_atoms_move_out_from_slab_middle_A": {"Rh": -0.4}}, "structure": {"cell": {"a": 3.09}, "sites": [["Ti", "1a", 0, 0, 0], ["Rh", "1b", 0.5, 0.5, 0.5]], "relaxed_in": "r²SCAN", "starting_structure": "a calculated one from the Materials Project", "slab": {"atoms": 36, "thickness_A": 16.1, "surface_cell": {"a": 4.37, "b": 7.57, "gamma": 90.0}}}, "ground_state": {"method": "r²SCAN", "program": "dft", "energy_above_hull_meV_per_atom": 46, "magnetic_order": "none"}, "notes_on_the_results": {"notes": ["Another cut of this face gives 1.98 J/m², as the mean of its two sides.", "Another cut of this face gives 1.91 J/m².", "The remaining notes are on the crystal's structure and ground state.", "The crystal lies 46 meV per atom above another structure of this formula, one built by analogy with a form of ZrRh, in space group Cmcm."]}, "run_times": {"this_property": ["The learned potential PET-OMat, first guess at the structure, which DFT may not use (2 atoms): 6 s on 4 vCPUs (AMD EPYC).", "The learned potential PET-OMat, screening and relaxations of candidate slabs, 3 runs (at most 112 atoms): from 15 s (1 face) to 49 s (7 faces) on 16 vCPUs (AMD EPYC), summing to 80 s.", "r²SCAN relaxation in a fixed cell, 7 runs (cell with vacuum): from 11 s (10 atoms, 144 k-points, 6 steps) to 32 s (36 atoms, 45 k-points, 5 steps) on 16 vCPUs, summing to 2.5 min.", "r²SCAN single point, 6 runs (cell with vacuum): from 18 s (20 atoms, 169 k-points) to 3.3 min (36 atoms, 104 k-points) on 16 vCPUs, summing to 5.5 min.", "r²SCAN single point, 7 runs: from 9 s (2 atoms, 6,804 k-points) to 45 s (4 atoms, 3,848 k-points) on 4 vCPUs, summing to 2.4 min.", "Together these used 2.7 vCPU-hours.", "These runs were for 7 cuts of its faces together."]}}